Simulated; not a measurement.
{"formula": "Cs3LaBi2S6", "space_group": "C2/m", "property": "relaxed structure and formation energy", "method": {"name": "r²SCAN+rVV10", "program": "dft"}, "notes": ["A learned potential took the relaxation's first steps, and DFT finished it. No distortion of lower symmetry was looked for, except any that an order of spins or orbitals brings, so the crystal may be unstable against one.", "The values with spin–orbit coupling rest on a further run, with no atom moved. All the others leave it out. In our tests on four compounds of Pb, formation energies lay 0.12 eV per atom below measured enthalpies on average without the coupling, and 0.03 below with it.", "The hull is built from a list of measured and predicted phases of these elements, in the same method. Most of those were relaxed by a learned potential and then loosely by DFT, which in a few left the potential's cell as it was.", "Without spin–orbit coupling, which lowers free atoms of Tl, Pb, Bi and Po, the cohesive energy is too high.", "A label such as Cs1 counts that element's sites, in the structure's order.", "The formation energy is relative to bcc Cs, double hcp La, rhombohedral Bi and orthorhombic S₈.", "Our list of phases has no other structure of this formula, so none was compared.", "Without spin–orbit coupling, the gap in r²SCAN+rVV10 of a compound of Pb, Bi or Po can be far wider than the real one, as it is in PbTe and Bi₂Te₃.", "With spin–orbit coupling a gap in r²SCAN+rVV10 is usually too narrow, so it needn't be nearer the real one than the gap without."], "structure": {"cell": {"a": 7.289, "b": 12.623, "c": 8.4, "beta": 106.81}, "sites": [["Cs", "2a", 0, 0, 0], ["Cs", "4g", 0, 0.3333, 0], ["La", "2d", 0, 0.5, 0.5], ["Bi", "4h", 0, 0.1666, 0.5], ["S", "4i", 0.2251, 0, 0.6907], ["S", "8j", 0.2329, 0.3308, 0.691]], "relaxed_in": "r²SCAN+rVV10", "before_relaxation": {"source": "a calculated one from the Alexandria database", "space_group": "C2/m", "cell": {"a": 7.394, "b": 12.806, "c": 8.443, "beta": 106.96}, "sites": [["Cs", "2a", 0, 0, 0], ["Cs", "4g", 0, 0.3325, 0], ["La", "2d", 0, 0.5, 0.5], ["Bi", "4h", 0, 0.1665, 0.5], ["S", "4i", 0.2257, 0, 0.6888], ["S", "8j", 0.2315, 0.3315, 0.6888]]}}, "values": {"formation_energy_eV_per_atom": -1.358, "energy_above_hull_meV_per_atom": 0, "cohesive_energy_eV_per_atom": 3.87, "band_gap_eV": 2.5, "gap_is_direct": true, "least_direct_gap_eV": 2.5, "density_g_per_cm3": 5.15, "volume_Å3_per_atom": 30.82, "magnetic_order": "none", "formation_energy_with_spin_orbit_eV_per_atom": -1.299, "band_gap_with_spin_orbit_eV": 1.92, "least_direct_gap_with_spin_orbit_eV": 1.92, "dimensions_of_bonding": 3, "is_polar": false, "nearest_neighbours_Å": {"Bi–S": 2.86, "La–S": 2.9, "Cs–S": 3.45}, "neighbours": {"Cs1": "6 S (2 at 3.45 and 4 at 3.49 Å)", "Cs2": "6 S (2 at 3.45 and 4 at 3.49 Å)", "La": "6 S (2 at 2.90 and 4 at 2.91 Å) [LaS₆ octahedron, angles 85 to 95°]", "Bi": "6 S at 2.86 Å [BiS₆ octahedron, angles 85 to 94°]", "S1": "2 Bi at 2.86 Å, 1 La at 2.90 Å and 3 Cs (1 at 3.45 and 2 at 3.49 Å)", "S2": "2 Bi at 2.86 Å, 1 La at 2.91 Å and 3 Cs (1 at 3.45 and 2 at 3.49 Å)"}, "lowest_mixture_of_other_formulas": [{"formula": "CsBiS2", "space_group": "R-3m", "share_of_atoms": 0.667, "formation_energy_eV_per_atom": -0.935, "structure_is_by_analogy": true}, {"formula": "CsLaS2", "space_group": "R-3m", "share_of_atoms": 0.333, "formation_energy_eV_per_atom": -2.194, "structure_is_from": "the Materials Project"}], "energy_above_that_mixture_meV_per_atom": -4}, "notes_on_the_results": {"notes": ["Through its 6 S, La shares edges with 6 Bi. Through its 6 S, Bi shares edges with 3 La and 3 Bi. That count leaves out Cs.", "No moments survive from a start with parallel spins.", "The band gap is direct, at the zone-boundary point k = (0, 0, 0.5). The valence bands are as high at a point near k = (0.08, 0, −0.3), to within 0.01 eV. Here k is in the reciprocal axes of the conventional cell."], "on_the_method": {"known_error": "On compounds with a large volume per atom in our tests, it missed measured formation enthalpies by 0.06 eV per atom and volumes by 1.7% on average. Its competing phases and elements may have used any of our builds. Put on one zero, their energies agreed within 0.13 meV per atom in nine of ten, but about one magnetic run in fifty ended in another state."}}, "run_times": {"relaxation_and_ground_state": ["The learned potential PET-MAD, first guess at the structure, which DFT may not use (12 atoms): 10 s on 4 vCPUs (AMD EPYC).", "r²SCAN+rVV10 single point, 2 runs (12 atoms, 3×3×3 k-mesh): 8 s and 14 s (spin-polarised) on 4 vCPUs.", "r²SCAN+rVV10 single point (12 atoms, 100 k-points): 9 s on 16 vCPUs (AMD EPYC).", "r²SCAN+rVV10 relaxation (12 atoms, 3×3×3 k-mesh, 5 steps): 11 s on 16 vCPUs (AMD EPYC).", "r²SCAN+rVV10 single point with band energies (12 atoms, 24 k-points, bands at 76 k-points): 9 s on 16 vCPUs (AMD EPYC).", "r²SCAN+rVV10 single point with band energies, 2 runs (12 atoms, 24 k-points): 11 s (bands at 10 k-points) and 14 s (bands at 23 k-points) on 4 vCPUs.", "r²SCAN+rVV10+SOC single point with band energies, 2 runs (12 atoms, 3×3×3 k-mesh): 11 s (with a search for the band edges over many further k-points) and 12 s (bands at 11 k-points) on 16 vCPUs (AMD EPYC).", "Together these used 18 vCPU-minutes."]}}